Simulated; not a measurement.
{"series": "on α-cristobalite SiO₂(101) with 4.9 single silanols per nm²: first GaL₃ binds at O–H and loses L as HL; and in this step H₂O₂ puts one oxygen into the grafted atom's bond to L", "what_changes": "the ligand L", "about": "These values are gathered from the members' own records, and the series may have further members that aren't given here. A pair of members is compared in the methods that have both. The methods disagree on it if two put it in opposite orders, each by more than any stated margin, and it's otherwise too close to tell if one is within that margin. Signs are counted likewise. A percentage is null where the mean size is within the margin. Agreement between methods doesn't show that they're right.", "quantities": [{"quantity": "the adsorption energy, in eV", "methods_and_checks": [{"for": ["Et"], "about": "Plane-wave PAW DFT on slabs in VASP 6.6.1, with no zero-point terms. A learned potential proposed the structures, r²SCAN+rVV10 converged them, and any other method is a single point on those. This sort of step hasn't been checked against measurements. Where 17 of our saddles' energies from the gas were set against experiments, mostly for small molecules on silicon and metals, r²SCAN+rVV10 was off by 0.38 eV on average (70% of their mean size), and too low in 16. On the same structures the error was 0.30 eV (55%) in rev-vdW-DF2, 0.28 eV (51%) in RPBE. These checks, and any counts of repeated searches, are from calculations in our DFT code, another code. On our DFT code's structures for 81 cases, VASP's barriers and energies differed from that code's by a mean 0.016 eV in r²SCAN+rVV10 (1.4% of their mean size), by 0.009 eV or less in HSE06-D3(BJ) and RPBE (under 1%), and by 0.031 eV in rev-vdW-DF2 (3%). In the 38 quickest of 64 cases that were repeated whole, r²SCAN+rVV10's values differed by a median 0.013 eV (1%). But three of those searches ended with another path or site, and had values up to fourfold, or 1.5 eV, apart. RPBE has no dispersion term, so can put a state that dispersion binds, as it does a large adsorbed molecule, far too high. The methods' agreement is therefore also counted without it. A value “on a cluster” is a hybrid's on the slab, corrected to the named method on a cluster that is cut from it, and so isn't independent of that hybrid's."}, {"for": ["Me"], "about": "Plane-wave PAW DFT on slabs in VASP 6.6.1, with no zero-point terms. A learned potential proposed the structures, r²SCAN+rVV10 converged them, and any other method is a single point on those. This sort of step hasn't been checked against measurements. Where 17 of our saddles' energies from the gas were set against experiments, mostly for small molecules on silicon and metals, r²SCAN+rVV10 was off by 0.38 eV on average (70% of their mean size), and too low in 16. On the same structures the error was 0.30 eV (55%) in rev-vdW-DF2, 0.28 eV (51%) in RPBE. These checks, and any counts of repeated searches, are from calculations in our DFT code, another code. On our DFT code's structures for 81 cases, VASP's barriers and energies differed from that code's by a mean 0.016 eV in r²SCAN+rVV10 (1.4% of their mean size), by 0.009 eV or less in HSE06-D3(BJ) and RPBE (under 1%), and by 0.031 eV in rev-vdW-DF2 (3%). In the 38 quickest of 64 cases that were repeated whole, r²SCAN+rVV10's values differed by a median 0.013 eV (1%). But three of those searches ended with another path or site, and had values up to fourfold, or 1.5 eV, apart. RPBE has no dispersion term, so can put a state that dispersion binds, as it does a large adsorbed molecule, far too high. The methods' agreement is therefore also counted without it."}], "members": [{"member": "Et", "note": "Its own record lists a doubt. In its adsorbed state a bond of the surface's own has already changed. Its path starts with one bond already parted, for which no saddle was located. Its barrier is out of a deeper well, in which a bond has already changed.", "r²SCAN+rVV10": -0.88, "HSE06-D3(BJ)": -0.8, "rev-vdW-DF2": -0.76, "RPBE": -0.39}, {"member": "Me", "note": "Its own record lists a doubt. In its adsorbed state a bond of the surface's own has already changed. Its largest rise ends at a product far above its lowest.", "r²SCAN+rVV10": -0.87, "HSE06-D3(BJ)": -0.81, "rev-vdW-DF2": -0.8, "RPBE": -0.45}], "agreement": {"margin": 0.03, "all methods but RPBE": {"on_each_member's_sign": {"agree": 2, "disagree": 0}, "on_each_pair's_order": {"agree": 0, "disagree": 0, "too_close_to_tell": 1}}, "all methods": {"on_each_member's_sign": {"agree": 2, "disagree": 0}, "on_each_pair's_order": {"agree": 0, "disagree": 0, "too_close_to_tell": 1}}, "HSE06-D3(BJ) against r²SCAN+rVV10": {"on_each_member's_sign": {"agree": 2, "disagree": 0}, "on_each_pair's_order": {"agree": 0, "disagree": 0, "too_close_to_tell": 1}, "mean_difference": 0.07, "mean_absolute_difference_as_percent_of_the_mean_size": 8.0, "mean_absolute_difference_in_changes_between_members_as_percent_of_their_mean_size": null}, "rev-vdW-DF2 against r²SCAN+rVV10": {"on_each_member's_sign": {"agree": 2, "disagree": 0}, "on_each_pair's_order": {"agree": 0, "disagree": 0, "too_close_to_tell": 1}, "mean_difference": 0.095, "mean_absolute_difference_as_percent_of_the_mean_size": 10.9, "mean_absolute_difference_in_changes_between_members_as_percent_of_their_mean_size": null}, "RPBE against r²SCAN+rVV10": {"on_each_member's_sign": {"agree": 2, "disagree": 0}, "on_each_pair's_order": {"agree": 0, "disagree": 0, "too_close_to_tell": 1}, "mean_difference": 0.455, "mean_absolute_difference_as_percent_of_the_mean_size": 52.0, "mean_absolute_difference_in_changes_between_members_as_percent_of_their_mean_size": null}}}, {"quantity": "the reaction energy, in eV", "methods_and_checks": [{"for": ["Et"], "about": "Plane-wave PAW DFT on slabs in VASP 6.6.1, with no zero-point terms. A learned potential proposed the structures, r²SCAN+rVV10 converged them, and any other method is a single point on those. This sort of step hasn't been checked against measurements. Where 17 of our saddles' energies from the gas were set against experiments, mostly for small molecules on silicon and metals, r²SCAN+rVV10 was off by 0.38 eV on average (70% of their mean size), and too low in 16. On the same structures the error was 0.30 eV (55%) in rev-vdW-DF2, 0.28 eV (51%) in RPBE. These checks, and any counts of repeated searches, are from calculations in our DFT code, another code. On our DFT code's structures for 81 cases, VASP's barriers and energies differed from that code's by a mean 0.016 eV in r²SCAN+rVV10 (1.4% of their mean size), by 0.009 eV or less in HSE06-D3(BJ) and RPBE (under 1%), and by 0.031 eV in rev-vdW-DF2 (3%). In the 38 quickest of 64 cases that were repeated whole, r²SCAN+rVV10's values differed by a median 0.013 eV (1%). But three of those searches ended with another path or site, and had values up to fourfold, or 1.5 eV, apart. RPBE has no dispersion term, so can put a state that dispersion binds, as it does a large adsorbed molecule, far too high. The methods' agreement is therefore also counted without it. A value “on a cluster” is a hybrid's on the slab, corrected to the named method on a cluster that is cut from it, and so isn't independent of that hybrid's."}, {"for": ["Me"], "about": "Plane-wave PAW DFT on slabs in VASP 6.6.1, with no zero-point terms. A learned potential proposed the structures, r²SCAN+rVV10 converged them, and any other method is a single point on those. This sort of step hasn't been checked against measurements. Where 17 of our saddles' energies from the gas were set against experiments, mostly for small molecules on silicon and metals, r²SCAN+rVV10 was off by 0.38 eV on average (70% of their mean size), and too low in 16. On the same structures the error was 0.30 eV (55%) in rev-vdW-DF2, 0.28 eV (51%) in RPBE. These checks, and any counts of repeated searches, are from calculations in our DFT code, another code. On our DFT code's structures for 81 cases, VASP's barriers and energies differed from that code's by a mean 0.016 eV in r²SCAN+rVV10 (1.4% of their mean size), by 0.009 eV or less in HSE06-D3(BJ) and RPBE (under 1%), and by 0.031 eV in rev-vdW-DF2 (3%). In the 38 quickest of 64 cases that were repeated whole, r²SCAN+rVV10's values differed by a median 0.013 eV (1%). But three of those searches ended with another path or site, and had values up to fourfold, or 1.5 eV, apart. RPBE has no dispersion term, so can put a state that dispersion binds, as it does a large adsorbed molecule, far too high. The methods' agreement is therefore also counted without it."}], "members": [{"member": "Et", "note": "Its own record lists a doubt. Its barrier is out of a deeper well, in which a bond has already changed.", "r²SCAN+rVV10": -3.89, "HSE06-D3(BJ)": -3.87, "rev-vdW-DF2": -3.72, "RPBE": -3.56}, {"member": "Me", "note": "Its own record lists a doubt. Its largest rise ends at a product far above its lowest.", "r²SCAN+rVV10": -3.54, "HSE06-D3(BJ)": -3.54, "rev-vdW-DF2": -3.4, "RPBE": -3.2}], "agreement": {"margin": 0.03, "all methods but RPBE": {"on_each_member's_sign": {"agree": 2, "disagree": 0}, "on_each_pair's_order": {"agree": 1, "disagree": 0}}, "all methods": {"on_each_member's_sign": {"agree": 2, "disagree": 0}, "on_each_pair's_order": {"agree": 1, "disagree": 0}}, "HSE06-D3(BJ) against r²SCAN+rVV10": {"on_each_member's_sign": {"agree": 2, "disagree": 0}, "on_each_pair's_order": {"agree": 1, "disagree": 0}, "mean_difference": 0.01, "mean_absolute_difference_as_percent_of_the_mean_size": 0.3, "mean_absolute_difference_in_changes_between_members_as_percent_of_their_mean_size": 5.7}, "rev-vdW-DF2 against r²SCAN+rVV10": {"on_each_member's_sign": {"agree": 2, "disagree": 0}, "on_each_pair's_order": {"agree": 1, "disagree": 0}, "mean_difference": 0.155, "mean_absolute_difference_as_percent_of_the_mean_size": 4.2, "mean_absolute_difference_in_changes_between_members_as_percent_of_their_mean_size": 8.6}, "RPBE against r²SCAN+rVV10": {"on_each_member's_sign": {"agree": 2, "disagree": 0}, "on_each_pair's_order": {"agree": 1, "disagree": 0}, "mean_difference": 0.335, "mean_absolute_difference_as_percent_of_the_mean_size": 9.0, "mean_absolute_difference_in_changes_between_members_as_percent_of_their_mean_size": 2.9}}}]}